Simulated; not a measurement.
{"formula": "CoFeRhSe4", "space_group": "P4_122", "property": "band gap", "method": {"name": "HSE06, without phonons or spin–orbit coupling", "program": "dft", "known_error": "In our tests on 44 magnetic insulators of 3d metals, HSE06 missed the measured gap, mostly an edge of absorption, by 0.7 eV on average, and was usually too wide."}, "notes": ["If this gap lies between the filled and the empty d levels of Co, HSE06 may overstate it, since in pyrite it sets such levels over 1 eV farther apart than GW does (Zhang and Jiang, 2021, Front. Chem. 9, 747972).", "HSE06 can open a false gap in a magnetic chalcogenide, pnictide or intermetallic compound of V, Cr, Fe, Co or Ni that is really a metal, or make a real gap far too wide: in one of our tests three times the measured one.", "The remaining notes are on the crystal's structure and ground state.", "r²SCAN's large moments can open a gap in a chalcogenide or pnictide of Fe, Co or Ni that is really a metal, as FeSe is, though a real gap may also be over twice as wide.", "r²SCAN can choose the wrong magnetic order, or give one to a crystal that really has none."], "structure": {"cell": {"a": 7.232, "c": 10.228}, "sites": [["Co", "4a", 0, 0.2435, 0], ["Fe", "4c", 0.2523, 0.2523, 0.375], ["Rh", "4b", 0.5, 0.2421, 0], ["Se", "8d", 0.0175, 0.2406, 0.7654], ["Se", "8d", 0.2424, 0.4706, 0.992]], "relaxed_in": "r²SCAN", "starting_structure": "a calculated one from the Open Quantum Materials Database"}, "values": {"band_gap_eV": 1.16, "gap_type": "indirect", "valence_top_at": "R", "conduction_bottom_at": "M", "least_direct_gap_eV": 1.3, "least_direct_gap_at": "Γ"}, "ground_state": {"method": "r²SCAN", "program": "dft", "energy_above_hull_meV_per_atom": 41, "band_gap_eV": 0.08, "magnetic_order": "antiferromagnetic"}, "run_times": {"this_property": ["HSE06 single point with band energies (28 atoms, 18 k-points, bands at 5 k-points, spin-polarised): 4.6 min on 32 vCPUs (Intel Xeon)."]}}